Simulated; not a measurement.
{"formula": "Tl3Ga9O2S13", "space_group": "P-6", "property": "electronic permittivity and Born charges", "method": {"name": "HSE06 perturbation theory, with the ions held, on the structure from r²SCAN", "program": "dft", "known_error": "In our tests of HSE06 on 19 crystals without moments, the electronic permittivity was typically 2% from the measured one, and at worst 35% too low."}, "notes": ["The indices and the reflectance, at normal incidence, hold well below the gap and above the vibrations, and the polarisability is by Clausius and Mossotti's relation. A single permittivity is a mean over directions, and the single index and the reflectance follow from the mean electronic permittivity. The principal indices are listed lowest first, and the birefringence is their spread.", "Tensors have x along a and y in the plane of a and b, and a Born tensor is that of the atom at its site's listed position, with a row for each direction of the field. An element's sites are numbered in the structure's order.", "The structure's stability wasn't tested in HSE06.", "The values leave out spin–orbit coupling.", "The remaining notes are on the crystal's structure and ground state.", "The gap in r²SCAN is typically 20 to 30% too narrow, by our tests.", "With spin–orbit coupling a gap in r²SCAN is usually too narrow, so it needn't be nearer the real one than the gap without."], "values": {"electronic_permittivity": 5.27, "refractive_index": 2.29, "principal_refractive_indices": [2.291, 2.291, 2.303], "birefringence": 0.012, "reflectance_below_the_gap": 0.154, "electronic_polarisability_Å3_per_formula_unit": 84.0, "electronic_permittivity_tensor": [[5.25, 0, 0], [0, 5.25, 0], [0, 0, 5.3]], "born_charges_e": [{"site": "Tl1", "mean": 2.06, "tensor": [[2.38, -0.02, 0], [0.02, 2.38, 0], [0, 0, 1.41]]}, {"site": "Tl2", "mean": 1.99, "tensor": [[2.28, -0.15, 0], [0.15, 2.28, 0], [0, 0, 1.41]]}, {"site": "Tl3", "mean": 2.12, "tensor": [[2.37, 0.09, 0], [-0.09, 2.37, 0], [0, 0, 1.63]]}, {"site": "Ga1", "mean": 2.74, "tensor": [[2.65, 0.33, 0], [0.19, 3.15, 0], [0, 0, 2.43]]}, {"site": "Ga2", "mean": 2.65, "tensor": [[2.33, 0.15, 0.09], [0.17, 2.55, 0.33], [0.14, -0.29, 3.06]]}, {"site": "O", "mean": -2.49, "tensor": [[-3.01, -0.04, 0], [0.04, -3.01, 0], [0, 0, -1.44]]}, {"site": "S1", "mean": -2.28, "tensor": [[-2.73, -0.09, 0], [0.09, -2.73, 0], [0, 0, -1.4]]}, {"site": "S2", "mean": -1.88, "tensor": [[-1.41, 0.07, 0], [0.13, -1.7, 0], [0, 0, -2.52]]}, {"site": "S3", "mean": -1.99, "tensor": [[-1.12, 0.04, 0], [0.14, -2.5, 0], [0, 0, -2.36]]}, {"site": "S4", "mean": -1.9, "tensor": [[-1.73, -0.14, -0.01], [-0.25, -2.11, -0.42], [-0.15, -0.4, -1.86]]}]}, "structure": {"cell": {"a": 9.643, "c": 7.443}, "sites": [["Tl", "1a", 0, 0, 0], ["Tl", "1b", 0, 0, 0.5], ["Tl", "1c", "1/3", "2/3", 0], ["Ga", "3k", 0.072, 0.4566, 0.5], ["Ga", "6l", 0.4421, 0.2458, 0.2348], ["O", "2i", "2/3", "1/3", 0.2361], ["S", "1d", "1/3", "2/3", 0.5], ["S", "3j", 0.3616, 0.3337, 0], ["S", "3k", 0.3852, 0.3388, 0.5], ["S", "6l", 0.0222, 0.3176, 0.2453]], "relaxed_in": "r²SCAN", "starting_structure": "a calculated one from the Materials Project"}, "ground_state": {"method": "r²SCAN", "program": "dft", "energy_above_hull_meV_per_atom": 7, "magnetic_order": "none"}, "run_times": {"this_property": ["HSE06 single point (27 atoms, 12 k-points): 77 s on 16 vCPUs (Intel Xeon).", "HSE06 DFPT permittivity and Born charges with their ground state (27 atoms, 12 k-points, further k-points of its own for the field's response): 4.5 min on 32 vCPUs (Intel Xeon).", "Together these used 2.7 vCPU-hours."]}}